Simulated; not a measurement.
{"material": "amorphous Mo₆₈Ni₁₈P₁₄", "nominal_atomic_percent": {"Mo": 68.0, "Ni": 18.0, "P": 14.0}, "how_its_cells_were_made": "The learned potential PET-MAD-S 1.6 cooled 6 melts of about 100 atoms (starting temperature 2100 to 2500 K) at 23 to 27 K/ps, with its pressure corrected to DFT's, to 45% of their starting temperature, and then to 300 K in a few ps. VASP, in r²SCAN at one k-point, without spin, then relaxed each glass's atoms and volume at 0 K. So fast a quench leaves more disorder than a real glass has, and the composition may really crystallise or unmix.", "cell": "Number 2 of 6. One cell's values scatter about the glass's.", "atoms_in_the_cell": {"Mo": 68, "Ni": 18, "P": 14}, "structure": {"method": "A learned potential's quench, relaxed in r²SCAN by VASP.", "cubic_cell_side_angstrom": 11.288, "positions_angstrom": {"Mo": [[9.21, 5.65, 1.21], [10.86, 5.58, 9.99], [5.8, 2.37, 4.73], [2.75, 2.56, 4.13], [4.2, 9.25, 4.92], [0.38, 8.87, 1.69], [5.04, 3.14, 2.47], [1.61, 6.29, 7.96], [1.31, 7.8, 10.54], [6.97, 0.7, 2.42], [6.57, 9.11, 2.94], [0.26, 0.1, 1.5], [2.71, 10.27, 0.62], [8.68, 3.56, 11.13], [2.09, 11.01, 6.71], [5.87, 9.92, 0.47], [0.22, 3.57, 0.47], [3.59, 1.37, 9.33], [4.53, 0.1, 2.88], [9.56, 1.74, 2.14], [8.86, 10.07, 1.02], [2.1, 10.7, 3.76], [1.71, 3.56, 8.76], [8.52, 1.27, 4.62], [6.4, 3.97, 7.24], [3.83, 7.29, 8.86], [1.35, 8.52, 5.88], [4.16, 6.75, 6.17], [10.05, 1.1, 10.81], [2.58, 1.61, 1.66], [4.91, 0.89, 0.3], [0.45, 6.17, 1.49], [6.19, 9.21, 7.28], [9.86, 8.16, 5.75], [2.12, 4.51, 6.05], [0.06, 1.09, 8.32], [6.02, 2.23, 9.28], [7.9, 3.57, 2.94], [11.17, 10.02, 10.35], [2.6, 4.41, 1.91], [2.57, 7.18, 3.77], [8.75, 5.74, 7.16], [6.47, 5.29, 4.87], [3.79, 2.33, 7.02], [0.08, 6.06, 5.96], [8.55, 10.27, 6.48], [7.27, 7.84, 5.26], [11.09, 0.07, 5.47], [4.68, 3.7, 11.09], [8.26, 6.4, 9.83], [8.6, 0.32, 8.6], [9.03, 10.28, 3.63], [4.54, 6.0, 1.73], [9.24, 5.7, 4.22], [10.62, 7.66, 8.52], [9.2, 7.89, 2.69], [7.31, 7.7, 0.61], [4.22, 4.69, 8.49], [6.78, 1.21, 6.96], [10.85, 3.06, 4.76], [3.94, 9.9, 9.58], [8.56, 3.05, 8.62], [10.82, 4.0, 7.34], [8.42, 9.34, 9.85], [6.39, 10.77, 4.93], [2.54, 5.53, 10.7], [8.4, 3.57, 5.79], [7.62, 0.71, 11.04]], "Ni": [[1.29, 2.18, 6.46], [6.1, 10.92, 9.23], [3.84, 5.06, 4.03], [6.12, 8.2, 9.65], [1.31, 1.16, 10.72], [8.2, 8.01, 7.78], [6.74, 5.02, 0.92], [1.69, 8.96, 8.36], [0.1, 7.22, 3.8], [0.99, 4.93, 3.75], [6.63, 4.69, 9.6], [9.99, 7.79, 0.01], [4.0, 8.9, 2.37], [4.63, 11.08, 7.16], [5.2, 7.19, 3.8], [10.83, 9.97, 7.66], [6.28, 6.5, 7.7], [4.19, 7.97, 0.02]], "P": [[3.59, 8.98, 7.21], [5.28, 6.12, 10.58], [3.94, 0.62, 5.22], [6.7, 2.68, 0.83], [2.45, 3.03, 11.0], [10.75, 3.1, 9.61], [7.15, 6.37, 2.77], [0.7, 1.41, 3.45], [0.01, 9.38, 4.01], [2.55, 7.53, 1.36], [10.47, 4.06, 2.59], [1.8, 10.93, 9.25], [4.49, 4.28, 5.88], [9.68, 1.67, 6.69]]}}, "density": {"method": "The volume that VASP's r²SCAN gave after the learned potential's quench.", "known_error": "Against 31 measured amorphous metals it was 3% high on average, and its root-mean-square error in a change was 9%.", "g_per_cm3": 9.25}, "resistivity": {"method": "Calculated by the Kubo–Greenwood formula, in r²SCAN without spin, by our plane-wave PAW DFT code, at 500 eV on a shifted 3×3×3 mesh. The formula's delta function is broadened to a half-width of 0.1 eV at 1/e of its height. The conductivity is averaged over the axes. The structure is VASP's relaxed one, with no thermal motion, so the temperature enters only by the Fermi function. Spin–orbit coupling, localisation beyond the cell, and a real sample's impurities, voids and surfaces are left out.", "known_error": "It narrowly missed our bar on 93 measured amorphous metals with under 40% of Mn, Fe and Co. It was about 10% low on average, and the root-mean-square error of the logarithm was 26% (32% among films), against 53% for one constant. By a split made afterwards, the 71 that are based on transition metals give 21% against 28%, with 83% of clearly different pairs in the right order, where our bar is 85%. All ten that measure over 300 µΩ cm came out at 0.4 to 0.7 of that. Only one of the 93 held nitrogen, and none was a boride or phosphide of an early transition metal.", "at_300_k_microohm_cm": 135.0, "at_other_broadenings_microohm_cm": {"0.05 eV": 138.0, "0.2 eV": 131.0, "0.4 eV": 126.0}, "notes_on_the_results": {"cautions": ["Among the checked alloys that were calculated at 100 to 200 µΩ cm, one constant did as well as this method (22%), so a small difference from another such alloy may not be real."]}}, "density_of_states": {"method": "Our sums over the same levels, in r²SCAN without spin, by our plane-wave PAW DFT code, each broadened by exp(−x²/s²) with s = 0.15 eV, and counting both spins.", "known_error": "It wasn't checked against measurements. A measured Sommerfeld coefficient is larger than the bare one, by the electrons' coupling to vibrations and spins.", "at_the_fermi_level_per_ev_and_atom": 0.72}, "run_times": ["r²SCAN ground state and Kubo–Greenwood sums in our DFT code (100 atoms): 274 s on 16 vCPUs (AMD EPYC)."]}